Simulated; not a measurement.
{"formula": "Co2PtS4", "space_group": "Fd-3m", "property": "electric field gradients and quadrupole couplings", "method": {"name": "r²SCAN", "program": "dft", "known_error": "In our tests on 74 crystals, 83 quadrupole couplings of various elements lay typically 10% from the measured ones, and within 25% four times in five, though small ones can be far off."}, "notes": ["The gradients are for atoms at rest. Vzz is the tensor's principal value of largest size. A coupling is the size of eQVzz/h, for the isotope's tabulated quadrupole moment Q (Stone, IAEA, INDC(NDS)-0833, 2021).", "Spin–orbit coupling is left out, which can move the gradients at and beside Pt. In our tests it moved some heavy elements' by next to nothing, and Bi's in Bi₂Se₃ by over half."], "caution": "Some of these results are doubtful; see the notes after them.", "values": {"sites": {"Co": {"Vzz_1e21_V_per_m2": -2.14, "asymmetry": 0.0, "Vzz_axis": "along ⟨111⟩", "isotope": "59Co", "quadrupole_coupling_size_MHz": 21.7, "highest_NQR_line_MHz": 4.65}, "Pt": {"Vzz_1e21_V_per_m2": 0.0}, "S": {"Vzz_1e21_V_per_m2": 5.04, "asymmetry": 0.0, "isotope": "33S", "quadrupole_coupling_size_MHz": 8.46, "highest_NQR_line_MHz": 4.23}}}, "structure": {"origin_choice": 2, "cell": {"a": 9.507}, "sites": [["Co", "16c", 0, 0, 0], ["Pt", "8b", 0.375, 0.375, 0.375], ["S", "32e", 0.2356, 0.2356, 0.2356]], "relaxed_in": "r²SCAN", "starting_structure": "a guess, made by putting other elements into another crystal's structure, and relaxing or resizing it with learned potentials"}, "ground_state": {"method": "r²SCAN", "program": "dft", "energy_above_hull_meV_per_atom": 73, "magnetic_order": "none"}, "notes_on_the_results": {"notes": ["Among the atoms of Co, Vzz lies along 4 different directions.", "By Löwdin's projections, Co's d orbitals hold 7.80 electrons, and dxy + dx²−y² − (dxz + dyz)/2 − dz² is −0.03, with z along the axis of Vzz. These counts move charge from anions to cations, so they compare only between sites with like neighbours, and to about 0.03 electron. A positive imbalance makes Vzz more positive, but uneven p orbitals, which aren't counted, often outweigh it.", "At S, a coarser mesh of k-points may change the gradient by up to a quarter, or by 0.04 × 10²¹ V/m² where it is small."]}, "run_times": {"this_property": ["r²SCAN single point with electric field gradients, 2 runs (14 atoms): 11 s (432 k-points) and 20 s (1,024 k-points) on 4 vCPUs (AMD EPYC).", "r²SCAN single point (14 atoms, 432 k-points): 15 s on 4 vCPUs (AMD EPYC).", "Together these used 3.1 vCPU-minutes."]}}